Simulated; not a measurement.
{"material": "amorphous SiO₂/largely crystalline HfO₂ with an oxide layer of 75% Gd and 25% V", "family": "dipole layers between amorphous silica and largely crystalline hafnia", "design": {"dopant": "V", "codopant": "Gd", "share": 75}, "added_cations_1e14_per_cm2": {"Gd": 5.44, "V": 1.81}, "method": "Learned potentials made this structure. NEP89 quenched the two films, and PET-MAD relaxed them, and then, with every mass set to 25 u, melted the middle of the stack at 5000 K, held it at 3200 K for 4.5 ps, cooled it to 1400 K in 9 ps and then to 100 K, and relaxed it. r²SCAN in VASP at 420 eV (PAW, Γ point, dipole correction) then relaxed it for up to 12 steps, towards 0.12 eV/Å. Atoms tagged 0 stayed where the potentials put them, and those tagged 2 moved as one body. A threshold shift is the vacuum step of a blank, which is the same stack with a layer of HfO₂, less this stack's. The learned potential is poor for open 4f shells, so it melted Y in place of Gd, and only the DFT relaxation tells the two apart. There Gd is trivalent, with its 4f electrons held in the core, so their levels are left out of the gap. Our DFT code has no PAW file of Eu, Gd or Yb with 4f in the core, so VASP calculated these cells. The undoped ones are our DFT code's.", "check_against_measurements": "This method missed its check: for six elements, differences between mean shifts were 0.32 V off, where 0.25 was allowed and predicting no change gives 0.44. That supports a large change's direction, and not its size. The other quantities are unchecked. Measured with Gd alone, in other stacks: about −0.35 V from a cap of unknown dose, though +0.11 V without the gate's silicon overlayer (Caraveo-Frescas et al., Applied Physics Letters, 2012). No measured shift was compared for V.", "limits": "There is no silicon channel, gate metal or fixed charge, and the layer was put at the interface by hand. The potentials have no explicit long-range electrostatics. PET-MAD's energies favour large dipoles more than r²SCAN's do, so it probably exaggerates differences between layers. The slab's free faces can set its gap. The melt's height is fixed by an assumed volume for each oxide, which the added thickness mostly repeats.", "note": "This is one small glass. Its step scatters from glass to glass by 0.6 to 1.2 V, depending on the layer, so only the mean of many is a prediction. A state's shares are of its weight inside VASP's PAW spheres, and another division would give other shares.", "zero_of_the_shifts": "The blank only adds HfO₂ to HfO₂, which should shift nothing, yet its vacuum step lies 0.26 ± 0.05 V from that of the stack with no layer, for an unknown cause. So the zero of these shifts is unsure by about that much, and those from the blank were mostly more negative than the measured ones.", "threshold_shift_of_all_cells_V": {"mean": -0.349, "standard_error": 0.066, "cells": 128, "mean_from_the_stack_with_no_layer": -0.084}, "r2SCAN": {"vacuum_step_hafnia_less_silica_eV": -0.891, "slab_gap_eV": 1.957, "highest_filled_state_shares": {"Si": 0.0, "O": 0.91, "Hf": 0.09, "Gd": 0.01, "V": 0.0}, "lowest_empty_state_shares": {"Si": 0.02, "O": 0.17, "Hf": 0.0, "Gd": 0.01, "V": 0.8}, "threshold_shift_V": -0.635, "largest_force_left_eV_per_angstrom": 0.178, "dopants": {"Gd": {"effective_coordination_number": 5.37, "oxygen_bond_angstrom": 2.302, "share_of_its_oxygens_on_Si": 0.5, "share_of_its_oxygens_on_Hf": 0.46}, "V": {"effective_coordination_number": 3.81, "oxygen_bond_angstrom": 1.719, "share_of_its_oxygens_on_Si": 0.25, "share_of_its_oxygens_on_Hf": 0.25}}, "Si_O_Si_bridges": 40, "oxygens_on_one_Si": 16, "O_O_bonds": 0}, "structure_from_the_learned_potentials": {"cell_angstrom": [10.5, 10.5, 30.0], "elements": "Si Si O O Si O Si O Si Si O O O O O O Si O O Si O O Si O O O O O Si O O O O Si O O Si Si O O Si O Si Si O O Si Si O O O O O O Si O O O O O O O Si O O Si O Si Si O O Si O O O Hf Hf O Hf Hf O Hf Hf O O O O O O Hf O O O O O O O O O Hf Hf O O O Hf Hf O O O Hf O O O O Hf O Hf O O Hf Hf O Hf Hf Hf Hf O O O O O Hf O Hf O O O O O Hf O O O Hf O O Gd O V O Gd Gd Gd O Gd O O O O O Gd O O O O V", "tags": "1010111100011110001000011011000000011001111000111010100111000110000100011122122211121221221112212221211211121222212111221211212111222211212111221111111111111111111111", "positions_angstrom": [[0.006, 4.038, 12.006], [3.743, 7.962, 6.436], [0.913, 2.449, 14.68], [6.683, 7.696, 8.331], [8.699, 2.304, 17.997], [1.176, 7.699, 9.816], [6.868, 10.112, 12.105], [2.724, 5.618, 9.501], [7.82, 4.75, 7.489], [2.595, 2.684, 7.766], [5.491, 1.182, 6.602], [2.899, 10.12, 12.671], [2.633, 4.194, 14.886], [7.513, 0.62, 15.005], [6.284, 9.963, 10.593], [7.615, 5.301, 9.008], [2.109, 6.927, 8.746], [10.08, 1.79, 8.602], [7.162, 8.68, 12.809], [6.416, 6.373, 9.216], [4.412, 10.348, 8.564], [3.906, 3.559, 8.085], [4.159, 0.345, 7.028], [6.122, 6.656, 10.805], [5.714, 5.495, 17.02], [9.396, 4.462, 7.326], [3.427, 2.068, 13.3], [4.271, 1.097, 10.907], [6.806, 7.455, 6.719], [1.114, 6.364, 7.614], [6.284, 1.548, 9.099], [2.072, 2.208, 9.202], [2.573, 7.153, 5.584], [4.028, 4.717, 9.206], [5.128, 5.672, 8.553], [0.156, 3.748, 10.394], [10.06, 8.06, 9.875], [6.64, 1.864, 7.533], [7.368, 5.939, 6.464], [10.249, 5.568, 12.53], [1.695, 9.74, 13.773], [3.756, 6.102, 12.633], [9.95, 0.13, 11.781], [9.496, 8.738, 6.791], [3.752, 9.564, 6.136], [1.523, 3.654, 7.092], [4.028, 0.762, 12.486], [0.543, 2.271, 9.802], [4.619, 4.262, 10.676], [0.493, 5.216, 5.396], [5.892, 7.366, 18.7], [6.892, 3.44, 7.256], [9.441, 3.067, 12.683], [9.544, 8.254, 8.352], [1.056, 6.641, 6.022], [9.064, 7.069, 10.605], [10.001, 9.425, 10.746], [0.33, 1.289, 11.064], [3.296, 7.754, 8.0], [2.926, 1.389, 6.875], [8.011, 1.134, 7.136], [8.425, 5.951, 17.227], [2.217, 3.015, 13.829], [10.473, 7.84, 5.839], [5.292, 7.533, 6.104], [9.605, 1.288, 7.108], [10.063, 10.273, 6.726], [5.282, 0.477, 9.79], [0.107, 3.94, 6.388], [7.954, 8.522, 6.249], [10.096, 2.412, 6.0], [6.428, 1.074, 16.174], [3.452, 2.187, 20.907], [8.675, 5.893, 20.111], [2.037, 4.027, 22.787], [8.757, 0.526, 24.169], [4.464, 7.136, 17.092], [4.756, 7.532, 22.593], [3.51, 0.528, 24.178], [6.171, 2.278, 23.068], [5.918, 3.919, 18.932], [1.947, 5.81, 18.937], [7.957, 0.106, 20.32], [10.008, 4.03, 22.582], [0.745, 5.696, 20.831], [10.007, 0.529, 22.586], [4.806, 2.281, 24.545], [5.772, 10.128, 16.539], [4.756, 0.532, 22.591], [0.924, 5.778, 23.068], [0.693, 2.584, 20.774], [8.305, 6.996, 14.665], [0.715, 7.471, 18.801], [10.005, 7.529, 22.583], [2.037, 7.53, 22.788], [6.177, 9.336, 21.051], [10.054, 2.281, 24.543], [7.614, 9.279, 24.592], [7.614, 5.774, 24.598], [4.994, 7.727, 20.48], [6.171, 9.278, 23.07], [0.202, 5.457, 15.571], [9.832, 2.522, 16.784], [2.364, 2.278, 24.604], [7.014, 5.551, 18.718], [9.935, 7.532, 20.43], [7.345, 2.008, 17.159], [2.365, 9.279, 24.603], [0.825, 9.025, 20.936], [3.509, 7.528, 24.18], [7.286, 0.528, 22.777], [4.756, 4.036, 22.593], [2.036, 0.528, 22.79], [8.62, 8.851, 19.922], [0.924, 2.278, 23.072], [3.3, 8.758, 17.642], [1.002, 3.672, 16.405], [5.766, 5.758, 20.852], [10.056, 9.274, 24.543], [8.76, 7.524, 24.169], [4.86, 0.663, 20.337], [7.613, 2.276, 24.592], [2.079, 9.041, 19.322], [4.8, 3.792, 20.564], [0.923, 9.277, 23.071], [9.967, 4.148, 20.329], [7.286, 4.028, 22.778], [2.129, 10.387, 15.164], [2.888, 5.775, 17.155], [3.227, 7.05, 19.8], [7.283, 7.526, 22.785], [3.509, 4.028, 24.179], [10.055, 5.775, 24.54], [8.759, 4.025, 24.168], [0.708, 4.15, 18.556], [8.546, 3.665, 18.896], [4.806, 5.779, 24.555], [4.169, 1.584, 18.64], [2.363, 5.779, 24.599], [2.175, 2.284, 19.333], [8.335, 4.21, 15.079], [3.736, 9.458, 20.381], [4.808, 9.281, 24.549], [6.169, 5.776, 23.076], [6.101, 2.241, 21.026], [5.574, 0.286, 12.96], [8.114, 6.585, 12.377], [0.195, 10.419, 13.234], [8.907, 5.664, 15.636], [1.587, 3.846, 12.56], [9.148, 2.075, 14.506], [4.516, 3.664, 17.197], [1.666, 6.084, 13.705], [1.796, 0.393, 18.688], [3.473, 0.331, 16.795], [9.105, 1.172, 19.07], [3.236, 4.215, 19.348], [8.334, 0.432, 12.132], [6.488, 0.378, 19.184], [5.104, 1.981, 15.901], [6.753, 8.792, 15.011], [6.308, 5.138, 12.889], [2.446, 2.623, 17.187], [1.468, 8.148, 13.762], [5.007, 7.726, 15.362], [5.09, 5.518, 11.852]]}, "structure_after_r2SCAN": {"cell_angstrom": [10.5, 10.5, 30.0], "elements": "Si Si O O Si O Si O Si Si O O O O O O Si O O Si O O Si O O O O O Si O O O O Si O O Si Si O O Si O Si Si O O Si Si O O O O O O Si O O O O O O O Si O O Si O Si Si O O Si O O O Hf Hf O Hf Hf O Hf Hf O O O O O O Hf O O O O O O O O O Hf Hf O O O Hf Hf O O O Hf O O O O Hf O Hf O O Hf Hf O Hf Hf Hf Hf O O O O O Hf O Hf O O O O O Hf O O O Hf O O Gd O V O Gd Gd Gd O Gd O O O O O Gd O O O O V", "tags": "1010111100011110001000011011000000011001111000111010100111000110000100011122122211121221221112212221211211121222212111221211212111222211212111221111111111111111111111", "positions_angstrom": [[0.2, 3.924, 12.059], [3.743, 7.962, 6.436], [1.206, 2.297, 14.686], [6.683, 7.696, 8.331], [9.131, 2.105, 17.989], [1.218, 7.753, 9.79], [6.984, 9.978, 12.075], [2.723, 5.617, 9.502], [7.82, 4.75, 7.489], [2.595, 2.684, 7.766], [5.491, 1.182, 6.602], [2.989, 10.014, 12.626], [2.93, 4.025, 14.872], [7.866, 0.348, 14.966], [6.384, 9.896, 10.549], [7.615, 5.301, 9.008], [2.109, 6.927, 8.746], [10.08, 1.79, 8.602], [7.354, 8.539, 12.745], [6.416, 6.373, 9.216], [4.412, 10.348, 8.564], [3.906, 3.559, 8.085], [4.159, 0.345, 7.028], [6.149, 6.604, 10.817], [6.226, 5.252, 17.042], [9.396, 4.462, 7.326], [3.658, 1.925, 13.308], [4.362, 1.004, 10.915], [6.806, 7.455, 6.719], [1.114, 6.364, 7.614], [6.284, 1.548, 9.099], [2.072, 2.208, 9.202], [2.573, 7.153, 5.584], [4.028, 4.717, 9.206], [5.128, 5.672, 8.553], [0.217, 3.672, 10.44], [10.089, 8.001, 9.859], [6.64, 1.864, 7.533], [7.368, 5.939, 6.464], [10.467, 5.459, 12.561], [1.807, 9.64, 13.743], [3.956, 6.062, 12.718], [10.006, 0.048, 11.791], [9.496, 8.738, 6.791], [3.752, 9.564, 6.136], [1.523, 3.654, 7.092], [4.168, 0.61, 12.477], [0.56, 2.212, 9.807], [4.64, 4.23, 10.655], [0.493, 5.216, 5.396], [6.421, 7.139, 18.655], [6.892, 3.44, 7.256], [9.646, 2.962, 12.757], [9.544, 8.254, 8.352], [1.056, 6.641, 6.022], [9.21, 6.87, 10.536], [9.962, 9.296, 10.812], [0.384, 1.16, 11.009], [3.296, 7.754, 8.0], [2.926, 1.389, 6.875], [8.011, 1.134, 7.136], [8.878, 5.886, 17.281], [2.46, 2.879, 13.808], [10.473, 7.84, 5.839], [5.292, 7.533, 6.104], [9.605, 1.288, 7.108], [10.063, 10.273, 6.726], [5.351, 0.413, 9.779], [0.107, 3.94, 6.388], [7.954, 8.522, 6.249], [10.096, 2.412, 6.0], [6.822, 0.822, 16.16], [4.023, 1.862, 20.846], [9.246, 5.637, 20.113], [2.634, 3.719, 22.702], [9.354, 0.218, 24.084], [4.958, 6.863, 17.092], [5.352, 7.224, 22.508], [4.107, 0.22, 24.093], [6.768, 1.97, 22.983], [6.418, 3.62, 18.866], [2.492, 5.521, 18.934], [8.481, -0.161, 20.291], [10.605, 3.722, 22.497], [1.317, 5.407, 20.783], [10.604, 0.221, 22.501], [5.403, 1.974, 24.46], [6.149, 9.893, 16.545], [5.353, 0.224, 22.505], [1.521, 5.47, 22.983], [1.254, 2.328, 20.692], [8.747, 6.846, 14.63], [1.281, 7.179, 18.764], [10.602, 7.221, 22.498], [2.633, 7.222, 22.703], [6.765, 9.036, 20.972], [10.651, 1.973, 24.457], [8.211, 8.971, 24.507], [8.21, 5.466, 24.512], [5.557, 7.452, 20.42], [6.768, 8.97, 22.985], [0.574, 5.259, 15.599], [10.268, 2.343, 16.804], [2.96, 1.97, 24.519], [7.504, 5.279, 18.743], [10.5, 7.262, 20.375], [7.822, 1.753, 17.086], [2.962, 8.971, 24.518], [1.432, 8.708, 20.887], [4.106, 7.22, 24.095], [7.883, 0.22, 22.692], [5.353, 3.728, 22.508], [2.633, 0.22, 22.705], [9.26, 8.643, 19.873], [1.52, 1.97, 22.987], [3.752, 8.473, 17.539], [1.441, 3.48, 16.429], [6.353, 5.455, 20.748], [10.652, 8.966, 24.458], [9.357, 7.217, 24.084], [5.415, 0.357, 20.235], [8.21, 1.968, 24.506], [2.64, 8.735, 19.261], [5.342, 3.459, 20.493], [1.519, 8.97, 22.986], [10.501, 3.898, 20.272], [7.883, 3.72, 22.693], [2.306, 10.215, 15.144], [3.394, 5.478, 17.134], [3.818, 6.767, 19.7], [7.88, 7.218, 22.7], [4.106, 3.72, 24.094], [10.652, 5.468, 24.454], [9.356, 3.718, 24.082], [1.161, 3.974, 18.5], [8.995, 3.485, 18.86], [5.403, 5.471, 24.469], [4.686, 1.303, 18.567], [2.96, 5.471, 24.514], [2.714, 1.967, 19.304], [8.637, 4.077, 15.204], [4.324, 9.155, 20.279], [5.405, 8.973, 24.464], [6.766, 5.468, 22.991], [6.672, 1.926, 20.944], [5.688, 0.099, 12.942], [8.311, 6.401, 12.364], [0.311, 10.355, 13.223], [9.298, 5.533, 15.68], [1.792, 3.7, 12.55], [9.439, 1.927, 14.602], [4.964, 3.427, 17.145], [1.871, 5.988, 13.752], [2.332, 0.087, 18.658], [3.836, 0.075, 16.696], [9.572, 1.01, 19.088], [3.738, 3.902, 19.331], [8.403, 0.364, 12.116], [7.044, 0.09, 19.108], [5.536, 1.749, 15.823], [7.208, 8.578, 15.018], [6.506, 4.928, 12.808], [2.847, 2.348, 17.174], [1.548, 8.056, 13.703], [5.488, 7.426, 15.357], [5.224, 5.408, 11.86]]}, "run_times": ["melt and quench of 2 cells with the learned potential PET-MAD, 64 runs (166 atoms): 2,123 to 7,068 s each on 4 vCPUs (AMD EPYC, Intel Xeon).", "r²SCAN relaxation in VASP, 128 runs (166 atoms): 1,186 to 7,533 s each on 16 vCPUs (AMD EPYC, Intel Xeon).", "HSE06 single point in VASP, 4 runs (166 atoms): 1,596 to 2,105 s each on 16 vCPUs (AMD EPYC)."]}